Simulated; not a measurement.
{"material": "amorphous SiO₂/largely crystalline HfO₂ with an oxide layer of 75% Y and 25% Gd", "family": "dipole layers between amorphous silica and largely crystalline hafnia", "design": {"dopant": "Y", "codopant": "Gd", "share": 25}, "added_cations_1e14_per_cm2": {"Gd": 1.81, "Y": 5.44}, "method": "Learned potentials made this structure. NEP89 quenched the two films, and PET-MAD relaxed them, and then, with every mass set to 25 u, melted the middle of the stack at 5000 K, held it at 3200 K for 4.5 ps, cooled it to 1400 K in 9 ps and then to 100 K, and relaxed it. r²SCAN in VASP at 420 eV (PAW, Γ point, dipole correction) then relaxed it for up to 12 steps, towards 0.12 eV/Å. Atoms tagged 0 stayed where the potentials put them, and those tagged 2 moved as one body. A threshold shift is the vacuum step of a blank, which is the same stack with a layer of HfO₂, less this stack's. The learned potential is poor for open 4f shells, so it melted Y in place of Gd, and only the DFT relaxation tells the two apart. There Gd is trivalent, with its 4f electrons held in the core, so their levels are left out of the gap. Our DFT code has no PAW file of Eu, Gd or Yb with 4f in the core, so VASP calculated these cells. The undoped ones are our DFT code's.", "check_against_measurements": "This method missed its check: for six elements, differences between mean shifts were 0.32 V off, where 0.25 was allowed and predicting no change gives 0.44. That supports a large change's direction, and not its size. The other quantities are unchecked. Measured with Gd alone, in other stacks: about −0.35 V from a cap of unknown dose, though +0.11 V without the gate's silicon overlayer (Caraveo-Frescas et al., Applied Physics Letters, 2012). Measured with Y alone, in other stacks: −0.14 V for 0.1 nm of its oxide, and −0.22 V for 0.7 nm (Zheng et al., IEEE Transactions on Electron Devices, 2022).", "limits": "There is no silicon channel, gate metal or fixed charge, and the layer was put at the interface by hand. The potentials have no explicit long-range electrostatics. PET-MAD's energies favour large dipoles more than r²SCAN's do, so it probably exaggerates differences between layers. The slab's free faces can set its gap. The melt's height is fixed by an assumed volume for each oxide, which the added thickness mostly repeats.", "note": "This is one small glass. Its step scatters from glass to glass by 0.6 to 1.2 V, depending on the layer, so only the mean of many is a prediction. A state's shares are of its weight inside VASP's PAW spheres, and another division would give other shares.", "zero_of_the_shifts": "The blank only adds HfO₂ to HfO₂, which should shift nothing, yet its vacuum step lies 0.26 ± 0.05 V from that of the stack with no layer, for an unknown cause. So the zero of these shifts is unsure by about that much, and those from the blank were mostly more negative than the measured ones.", "threshold_shift_of_all_cells_V": {"mean": -0.417, "standard_error": 0.066, "cells": 128, "mean_from_the_stack_with_no_layer": -0.152}, "r2SCAN": {"vacuum_step_hafnia_less_silica_eV": -1.003, "slab_gap_eV": 4.011, "highest_filled_state_shares": {"Si": 0.0, "O": 0.91, "Hf": 0.03, "Y": 0.02, "Gd": 0.04}, "lowest_empty_state_shares": {"Si": 0.02, "O": 0.16, "Hf": 0.01, "Y": 0.81, "Gd": 0.0}, "threshold_shift_V": -1.302, "largest_force_left_eV_per_angstrom": 0.092, "dopants": {"Gd": {"effective_coordination_number": 5.62, "oxygen_bond_angstrom": 2.306, "share_of_its_oxygens_on_Si": 0.31, "share_of_its_oxygens_on_Hf": 0.69}, "Y": {"effective_coordination_number": 4.73, "oxygen_bond_angstrom": 2.244, "share_of_its_oxygens_on_Si": 0.75, "share_of_its_oxygens_on_Hf": 0.29}}, "Si_O_Si_bridges": 39, "oxygens_on_one_Si": 18, "O_O_bonds": 0}, "structure_from_the_learned_potentials": {"cell_angstrom": [10.5, 10.5, 29.0], "elements": "Si O Si Si Si O O Si O O Si O O O O O Si O Si O O O O Si O Si Si O O O O Si O O O Si Si Si O O O Si Si Si Si O Si O O O O O O Si O O Si O O O O O O O O O Si O O Si O O Hf Hf O O O O Hf O Hf O O O O O O O Hf O O O O Hf Hf O O O Hf Hf O O Hf Hf O O O Hf O O O O O O O Hf Hf O Hf O O O O O O O O Hf O Hf O Hf Hf O O Hf O Hf O Hf O Hf Hf O O Y Y Y O Gd Y O O O O Y O O Gd O Y O O O", "tags": "00010100000110000111010101100011010000111011011010101100001101001110101121222121112211121121222212212221221122112221221111221112121121122122111111111111111111111111", "positions_angstrom": [[4.517, 4.554, 5.999], [3.075, 4.313, 6.692], [4.161, 9.939, 6.016], [7.529, 2.08, 14.501], [8.043, 7.101, 6.082], [4.26, 0.495, 10.048], [4.951, 3.144, 5.342], [3.866, 0.668, 8.497], [1.1, 3.578, 8.359], [8.564, 9.489, 8.447], [5.426, 1.963, 6.359], [9.098, 0.28, 10.773], [10.371, 0.717, 13.023], [9.339, 2.092, 8.087], [1.422, 2.11, 6.252], [8.844, 5.83, 5.485], [1.598, 0.598, 6.832], [7.86, 3.468, 13.673], [3.586, 0.608, 11.553], [7.922, 8.549, 10.93], [9.036, 8.365, 6.144], [6.061, 6.077, 12.013], [6.899, 2.22, 6.925], [2.002, 3.297, 16.416], [2.257, 0.732, 8.31], [5.977, 4.954, 10.79], [9.02, 9.331, 9.995], [7.51, 6.721, 7.579], [4.508, 1.939, 7.713], [8.569, 0.456, 6.19], [0.579, 8.693, 12.25], [1.028, 7.804, 10.923], [5.689, 4.797, 7.106], [3.324, 4.364, 13.398], [2.621, 10.382, 5.796], [6.006, 6.187, 7.878], [9.541, 4.578, 6.2], [8.461, 1.982, 6.706], [7.134, 3.886, 10.748], [5.792, 6.045, 9.503], [10.49, 8.499, 9.852], [9.264, 9.726, 6.98], [3.388, 3.674, 11.947], [3.724, 5.24, 14.717], [1.624, 3.633, 6.806], [1.995, 0.324, 11.458], [1.09, 10.207, 12.66], [5.227, 0.574, 5.544], [5.374, 7.903, 13.456], [0.638, 4.596, 5.941], [1.947, 3.899, 11.246], [5.017, 7.252, 7.157], [1.912, 10.027, 14.055], [6.204, 6.502, 13.65], [9.304, 4.631, 7.834], [4.519, 5.859, 5.008], [5.155, 7.275, 5.531], [0.322, 10.137, 7.025], [0.595, 3.934, 15.998], [4.292, 9.917, 12.383], [6.736, 7.377, 5.147], [6.206, 2.248, 15.416], [4.384, 8.617, 5.109], [4.37, 9.854, 7.655], [3.99, 9.699, 16.487], [9.991, 3.725, 10.301], [0.507, 4.621, 11.354], [8.979, 3.137, 5.684], [5.355, 5.476, 14.605], [10.008, 3.449, 8.719], [4.485, 4.335, 10.962], [10.189, 4.241, 12.668], [3.701, 2.978, 22.472], [10.462, 9.348, 18.792], [8.945, 1.567, 21.987], [3.704, 1.606, 23.946], [1.954, 4.096, 22.17], [3.735, 2.848, 20.323], [0.203, 2.981, 22.467], [8.278, 4.404, 16.314], [5.337, 1.488, 19.679], [0.519, 0.632, 19.425], [5.45, 1.567, 21.986], [3.699, 6.865, 23.917], [3.352, 4.206, 15.995], [1.873, 8.58, 18.55], [7.166, 7.744, 20.265], [1.956, 9.352, 22.158], [6.996, 9.397, 18.413], [5.38, 8.002, 18.238], [7.202, 4.426, 23.991], [3.334, 0.736, 18.847], [3.698, 4.423, 23.992], [0.205, 8.236, 22.438], [5.45, 5.574, 23.556], [8.95, 4.093, 22.175], [8.294, 5.145, 18.895], [3.708, 9.662, 23.976], [8.955, 0.311, 23.564], [8.984, 6.679, 19.847], [5.45, 4.094, 22.18], [0.204, 4.426, 23.985], [7.205, 8.232, 22.442], [1.994, 6.794, 19.697], [0.201, 6.866, 23.91], [5.447, 6.821, 21.964], [7.15, 2.495, 20.13], [9.875, 4.719, 17.54], [5.459, 9.35, 22.161], [1.954, 6.825, 21.96], [0.144, 8.005, 20.363], [7.379, 1.091, 13.158], [7.199, 1.608, 23.948], [0.206, 9.663, 23.976], [0.204, 1.607, 23.937], [5.342, 6.782, 19.84], [3.706, 8.233, 22.44], [7.199, 6.866, 23.919], [3.792, 4.464, 18.661], [5.399, 10.021, 19.716], [5.653, 5.205, 18.642], [8.614, 10.362, 19.315], [8.946, 6.822, 21.961], [7.208, 9.663, 23.982], [8.822, 1.6, 15.328], [3.692, 8.056, 20.282], [9.494, 9.159, 14.49], [1.953, 5.574, 23.549], [10.367, 9.573, 16.841], [7.199, 2.98, 22.473], [0.268, 5.766, 19.143], [9.005, 8.187, 16.088], [8.952, 5.574, 23.551], [0.226, 2.924, 20.409], [7.27, 9.021, 16.499], [5.457, 0.312, 23.565], [1.958, 1.569, 21.985], [9.102, 1.757, 19.791], [8.954, 9.351, 22.159], [1.957, 0.312, 23.562], [4.882, 2.805, 18.016], [1.931, 1.98, 19.782], [3.78, 9.276, 18.505], [9.222, 2.785, 18.14], [2.248, 1.791, 15.921], [8.569, 2.56, 11.791], [4.573, 1.343, 16.423], [4.801, 8.085, 11.262], [7.723, 6.699, 14.13], [0.178, 0.597, 15.287], [8.468, 9.756, 12.744], [2.664, 7.848, 10.825], [6.38, 0.86, 17.93], [8.887, 8.004, 18.315], [0.584, 6.209, 11.06], [3.581, 8.711, 14.587], [3.777, 2.106, 12.132], [3.625, 5.529, 20.332], [7.034, 3.486, 17.732], [2.796, 6.055, 18.04], [9.184, 5.04, 14.487], [9.886, 6.378, 16.221], [3.006, 6.659, 14.769], [2.025, 3.272, 18.108]]}, "structure_after_r2SCAN": {"cell_angstrom": [10.5, 10.5, 29.0], "elements": "Si O Si Si Si O O Si O O Si O O O O O Si O Si O O O O Si O Si Si O O O O Si O O O Si Si Si O O O Si Si Si Si O Si O O O O O O Si O O Si O O O O O O O O O Si O O Si O O Hf Hf O O O O Hf O Hf O O O O O O O Hf O O O O Hf Hf O O O Hf Hf O O Hf Hf O O O Hf O O O O O O O Hf Hf O Hf O O O O O O O O Hf O Hf O Hf Hf O O Hf O Hf O Hf O Hf Hf O O Y Y Y O Gd Y O O O O Y O O Gd O Y O O O", "tags": "00010100000110000111010101100011010000111011011010101100001101001110101121222121112211121121222212212221221122112221221111221112121121122122111111111111111111111111", "positions_angstrom": [[4.517, 4.554, 5.999], [3.075, 4.313, 6.692], [4.161, 9.939, 6.016], [7.365, 2.054, 14.462], [8.043, 7.101, 6.082], [4.216, 0.507, 10.055], [4.951, 3.144, 5.342], [3.866, 0.668, 8.497], [1.1, 3.578, 8.359], [8.564, 9.489, 8.447], [5.426, 1.963, 6.359], [9.023, 0.257, 10.775], [10.277, 0.663, 13.019], [9.339, 2.092, 8.087], [1.422, 2.11, 6.252], [8.844, 5.83, 5.485], [1.598, 0.598, 6.832], [7.744, 3.438, 13.642], [3.518, 0.578, 11.553], [7.848, 8.53, 10.921], [9.036, 8.365, 6.144], [5.971, 6.022, 12.024], [6.899, 2.22, 6.925], [1.847, 3.323, 16.434], [2.257, 0.732, 8.31], [5.917, 4.917, 10.78], [8.968, 9.304, 10.007], [7.51, 6.721, 7.579], [4.508, 1.939, 7.713], [8.569, 0.456, 6.19], [0.521, 8.649, 12.278], [0.952, 7.752, 10.954], [5.689, 4.797, 7.106], [3.241, 4.358, 13.382], [2.621, 10.382, 5.796], [6.006, 6.187, 7.878], [9.541, 4.578, 6.2], [8.461, 1.982, 6.706], [7.085, 3.859, 10.716], [5.756, 6.022, 9.496], [10.424, 8.453, 9.879], [9.264, 9.726, 6.98], [3.323, 3.645, 11.942], [3.607, 5.226, 14.712], [1.624, 3.633, 6.806], [1.928, 0.277, 11.466], [1.017, 10.169, 12.675], [5.227, 0.574, 5.544], [5.266, 7.848, 13.461], [0.638, 4.596, 5.941], [1.878, 3.863, 11.247], [5.017, 7.252, 7.157], [1.843, 10.018, 14.07], [6.102, 6.449, 13.658], [9.304, 4.631, 7.834], [4.519, 5.859, 5.008], [5.155, 7.275, 5.531], [0.322, 10.137, 7.025], [0.431, 3.942, 16.004], [4.224, 9.872, 12.367], [6.736, 7.377, 5.147], [6.008, 2.207, 15.325], [4.384, 8.617, 5.109], [4.37, 9.854, 7.655], [3.835, 9.735, 16.519], [9.948, 3.704, 10.299], [0.435, 4.572, 11.387], [8.979, 3.137, 5.684], [5.242, 5.446, 14.628], [10.008, 3.449, 8.719], [4.424, 4.29, 10.947], [10.124, 4.155, 12.694], [3.521, 2.994, 22.458], [10.295, 9.375, 18.783], [8.764, 1.583, 21.973], [3.523, 1.622, 23.933], [1.774, 4.112, 22.156], [3.547, 2.88, 20.329], [0.022, 2.997, 22.454], [8.163, 4.369, 16.301], [5.162, 1.507, 19.687], [0.34, 0.664, 19.388], [5.27, 1.583, 21.972], [3.519, 6.882, 23.904], [3.188, 4.226, 15.988], [1.707, 8.608, 18.574], [6.993, 7.772, 20.262], [1.776, 9.369, 22.144], [6.832, 9.44, 18.388], [5.212, 8.04, 18.246], [7.022, 4.442, 23.977], [3.166, 0.744, 18.906], [3.518, 4.44, 23.979], [0.025, 8.252, 22.425], [5.27, 5.59, 23.542], [8.77, 4.109, 22.162], [8.126, 5.224, 18.847], [3.528, 9.678, 23.963], [8.775, 0.327, 23.55], [8.814, 6.728, 19.84], [5.27, 4.11, 22.166], [0.024, 4.442, 23.971], [7.024, 8.248, 22.429], [1.814, 6.822, 19.699], [0.021, 6.882, 23.896], [5.267, 6.837, 21.95], [6.982, 2.508, 20.138], [9.728, 4.744, 17.564], [5.279, 9.366, 22.147], [1.774, 6.842, 21.946], [-0.042, 8.045, 20.356], [7.266, 1.058, 13.118], [7.019, 1.624, 23.934], [0.026, 9.68, 23.963], [0.024, 1.623, 23.924], [5.167, 6.832, 19.842], [3.526, 8.249, 22.426], [7.019, 6.882, 23.905], [3.62, 4.482, 18.713], [5.254, 10.051, 19.709], [5.458, 5.243, 18.671], [8.448, 10.385, 19.286], [8.766, 6.838, 21.947], [7.028, 9.679, 23.968], [8.636, 1.57, 15.324], [3.524, 8.09, 20.278], [9.386, 9.111, 14.49], [1.773, 5.59, 23.535], [10.217, 9.557, 16.838], [7.019, 2.996, 22.46], [0.089, 5.796, 19.178], [8.858, 8.184, 16.096], [8.771, 5.59, 23.537], [0.056, 2.922, 20.416], [7.128, 9.032, 16.49], [5.277, 0.328, 23.551], [1.778, 1.586, 21.971], [8.936, 1.762, 19.798], [8.774, 9.367, 22.145], [1.777, 0.328, 23.548], [4.695, 2.827, 18.043], [1.752, 1.986, 19.793], [3.609, 9.307, 18.521], [9.07, 2.827, 18.186], [2.104, 1.815, 15.941], [8.491, 2.509, 11.78], [4.41, 1.376, 16.434], [4.701, 8.023, 11.29], [7.615, 6.657, 14.136], [0.045, 0.621, 15.31], [8.362, 9.721, 12.752], [2.587, 7.784, 10.834], [6.206, 0.896, 17.932], [8.725, 8.04, 18.313], [0.495, 6.164, 11.112], [3.504, 8.708, 14.62], [3.692, 2.075, 12.143], [3.442, 5.579, 20.346], [6.873, 3.541, 17.766], [2.597, 6.048, 18.06], [9.086, 4.993, 14.5], [9.718, 6.371, 16.255], [2.909, 6.66, 14.742], [1.857, 3.297, 18.121]]}, "run_times": ["melt and quench of 2 cells with the learned potential PET-MAD, 64 runs (164 atoms): 2,762 to 4,802 s each on 4 vCPUs (AMD EPYC, Intel Xeon).", "r²SCAN relaxation in VASP, 128 runs (164 atoms): 996 to 7,577 s each on 16 vCPUs (AMD EPYC, Intel Xeon).", "HSE06 single point in VASP, 4 runs (164 atoms): 1,537 to 2,194 s each on 16 vCPUs (AMD EPYC, Intel Xeon)."]}